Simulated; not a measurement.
{"formula": "Ga2TiO5", "space_group": "Cmcm", "property": "elastic stiffness", "method": {"name": "r²SCAN, from the stresses under strains of about 1% with the atoms relaxed, at 0 K", "program": "dft", "known_error": "In our tests of r²SCAN on semiconductors and insulators without moments, the bulk modulus was typically 6% from the measured one (167 crystals), and the shear modulus 4%, mostly too high (57)."}, "notes": ["The constants are the independent ones, in Voigt's notation, with x along a and y in the plane of a and b.", "The first three moduli are a polycrystal's, as Hill's means of Reuss's and Voigt's bounds, and they give the sound speeds and the Debye temperature. The hydrostatic bulk modulus is a single crystal's, in the limit of zero pressure. The minimum conductivity is Cahill's estimate of what vibrations alone would carry in the same solid fully disordered, at high temperature, and isn't the crystal's.", "An elastically stable crystal can still have unstable vibrations.", "The remaining notes are on the crystal's structure and ground state.", "In a wide-gap oxide of Ti, V, Nb, Ta, Mo or W, the gap in r²SCAN is typically 0 to 15% below the measured edge of absorption, by our tests."], "structure": {"cell": {"a": 3.618, "b": 9.808, "c": 9.999}, "sites": [["Ga", "8f", 0, 0.1375, 0.0577], ["Ti", "4c", 0, 0.8217, 0.25], ["O", "4c", 0, 0.2507, 0.25], ["O", "8f", 0, 0.0459, 0.6186], ["O", "8f", 0, 0.3076, 0.5751]], "relaxed_in": "r²SCAN", "starting_structure": "a calculated one from the Materials Project"}, "values": {"bulk_modulus_GPa": 188, "shear_modulus_GPa": 72.5, "young_modulus_GPa": 193, "poisson_ratio": 0.33, "elastically_stable": true, "elastic_constants_GPa": {"C11": 323, "C12": 183, "C13": 172, "C22": 303, "C23": 87.6, "C33": 252, "C44": 69.2, "C55": 112, "C66": 57.0}, "density_g_per_cm3": 5.0, "hydrostatic_bulk_modulus_GPa": 181, "bulk_modulus_bounds_GPa": [181, 196], "shear_modulus_bounds_GPa": [68.4, 76.6], "universal_anisotropy_index": 0.69, "bulk_over_shear_modulus": 2.6, "young_moduli_along_x_y_z_GPa": [150, 198, 161], "linear_compressibilities_along_x_y_z_per_TPa": [0.16, 2.33, 3.05], "longitudinal_sound_speed_km_per_s": 7.55, "transverse_sound_speed_km_per_s": 3.81, "mean_sound_speed_km_per_s": 4.27, "debye_temperature_K": 570, "minimum_lattice_thermal_conductivity_W_per_m_K": 1.7}, "ground_state": {"method": "r²SCAN", "program": "dft", "energy_above_hull_meV_per_atom": 43, "magnetic_order": "none"}, "run_times": {"this_property": ["r²SCAN relaxation in a fixed cell for the elastic constants, 7 runs (16 atoms, 96 k-points): from 6 s (2 steps) to 13 s (6 steps) on 16 vCPUs (AMD EPYC), summing to 75 s."]}}